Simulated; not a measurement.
{"formula": "Mn2Ni9Sn", "space_group": "P4/mmm", "property": "magnetic ground state among collinear orders", "method": {"name": "r²SCAN", "program": "dft", "known_error": "On metals of V to Ni other than oxides and halides in our tests, it told rightly whether a magnet has a net moment or is an antiferromagnet in 82 of 96, made strong magnets' net moments 14% too large on average, and gave moments to 13 of 22 that have no magnetic order. Its competing phases and elements may have used any of our builds. Put on one zero, their energies agreed within 0.13 meV per atom in nine of ten, but about one magnetic run in fifty ended in another state."}, "notes": ["The moments are spins alone, and a site's is that within a sphere whose radius is about 0.4 of its atom's shortest bond.", "A label such as Ni1 counts that element's sites, in the structure's order.", "The values with spin–orbit coupling rest on a further run, with no atom moved and the spins started along c. All the others leave it out.", "Moments that are too large can reverse the polarisation's sign, as they do in iron.", "In our tests r²SCAN made most magnetic metals' net moments too large, a few by over half. A weak moment can be several times too large, and even a large one may not be real."], "caution": "Some of these results are doubtful; see the notes after them.", "structure": {"cell": {"a": 3.609, "c": 10.738}, "sites": [["Mn", "2g", 0, 0, 0.3387], ["Ni", "1c", 0.5, 0.5, 0], ["Ni", "2e", 0, 0.5, 0.5], ["Ni", "2h", 0.5, 0.5, 0.3367], ["Ni", "4i", 0, 0.5, 0.1767], ["Sn", "1a", 0, 0, 0]], "relaxed_in": "r²SCAN", "starting_structure": "a calculated one from the Alexandria database"}, "values": {"magnetic_order": "ferromagnetic", "kind_of_order_is_decided_in_this_method": true, "net_moment_μB_per_formula_unit": 11.9, "magnetisation_T": 0.99, "site_moments_μB": {"Mn": 3.55, "Ni1": 0.28, "Ni2": 0.77, "Ni3": 0.75, "Ni4": 0.52}, "spin_polarisation_at_fermi_level_percent": -30, "with_spin_orbit": {"sizes_of_spin_moments_μB": {"Mn": 3.55, "Ni": {"from": 0.26, "to": 0.77}}, "net_spin_moment_μB_per_formula_unit": 11.86}, "without_it_on_the_same_k_points": {"sizes_of_spin_moments_μB": {"Mn": 3.55, "Ni": {"from": 0.27, "to": 0.77}}, "net_spin_moment_μB_per_formula_unit": 11.88}, "list_of_orders": [{"order": "parallel spins", "energy_meV_per_magnetic_atom": 0}, {"order": "spins opposed in none of the Mn–Mn pairs at 3.46 Å, none at 3.61 Å and all at 7.26 Å", "energy_meV_per_magnetic_atom": 8.6}, {"order": "spins opposed in none of the Mn–Mn pairs at 3.46 Å, 1/4 at 3.61 Å and none at 7.26 Å", "energy_meV_per_magnetic_atom": 44}, {"order": "spins opposed in all of the Mn–Mn pairs at 3.46 Å, none at 3.61 Å and none at 7.26 Å", "energy_meV_per_magnetic_atom": 44}]}, "ground_state": {"method": "r²SCAN", "program": "dft", "energy_above_hull_meV_per_atom": 15}, "notes_on_the_results": {"notes": ["By their coarse meshes of k-points, the list's energies can be several meV off.", "The polarisation is averaged over about 0.1 eV, and is negative since it favours the minority spin.", "This is the lowest state found from 14 collinear starts. The list's distances and energies, per magnetic atom, are from rougher runs with fewer k-points, on the structure relaxed from parallel spins. With the two compared states relaxed and with the full k-points, the best other state lies 7.6 meV per magnetic atom higher. The list leaves out further states, from +59 up. The atoms that count as magnetic here are all of the Mn and 8/9 of the Ni."]}}